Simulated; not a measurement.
{"series": "added X (10.6 per nm², or 3/4 for each (1×1) cell of the unreconstructed face), on bare W(110)", "what_changes": "the halogen X", "about": "These values are gathered from the members' own records, and the series may have further members that aren't given here. A pair of members is compared in the methods that have both. The methods disagree on it if two put it in opposite orders, each by more than any stated margin, and it's otherwise too close to tell if one is within that margin. Signs are counted likewise. A percentage is null where the mean size is within the margin. Agreement between methods doesn't show that they're right.", "quantities": [{"quantity": "the mean energy of 1/2 X₂(g) → X(surface), in eV", "methods_and_checks": ["r²SCAN+rVV10, on the lowest structures that a search on learned potentials and DFT's relaxations found. A mean or a change counts from the starting surface. RPBE and rev-vdW-DF2 are single points on the r²SCAN+rVV10 structures and lattice, and of those only rev-vdW-DF2 has dispersion. The cell keeps the untreated lattice, so a modified layer can be strained. Energies have no zero-point, thermal or spin–orbit terms, and none is a barrier. Against measurements, r²SCAN+rVV10 overbound atoms on metals by a mean 12% of their bonds (28% for halogens), where RPBE erred by 5%, and its shifts of levels were off by 38%. Both missed our marks."], "members": [{"member": "F", "note": "The added atoms lie on the surface, and break none of its back bonds.", "r²SCAN+rVV10": -4.2, "RPBE": -3.53, "rev-vdW-DF2": -3.93}, {"member": "Cl", "note": "The added atoms lie on the surface, and break none of its back bonds.", "r²SCAN+rVV10": -2.65, "RPBE": -1.85, "rev-vdW-DF2": -2.42}, {"member": "Br", "note": "The added atoms lie on the surface, and break none of its back bonds.", "r²SCAN+rVV10": -2.16, "RPBE": -1.31, "rev-vdW-DF2": -1.95}, {"member": "I", "note": "Back bonds broken in the cell: 5. Added atoms that lie beneath a neighbour: 0. Atoms other than H, N, O, S and halogens that lie over 1.2 Å from the starting places that they best match: 1 W (up to 4.3 Å; 1 lifted by over 1.5 Å, and at most 2.3). New bonds among the surface's own atoms: 2 W–W. Of the added I, 3 pairs lie only 3.21 to 3.33 Å apart, against 2.67 in I₂(g). That is beyond our limit for a bond, and they may be partly bonded or only crowded.", "r²SCAN+rVV10": -1.46, "RPBE": -0.72, "rev-vdW-DF2": -1.34}], "agreement": {"margin": 0.03, "all methods": {"on_each_member's_sign": {"agree": 4, "disagree": 0}, "on_each_pair's_order": {"agree": 6, "disagree": 0}}, "RPBE against r²SCAN+rVV10": {"on_each_member's_sign": {"agree": 4, "disagree": 0}, "on_each_pair's_order": {"agree": 6, "disagree": 0}, "mean_difference": 0.765, "mean_absolute_difference_as_percent_of_the_mean_size": 29.2, "mean_absolute_difference_in_changes_between_members_as_percent_of_their_mean_size": 6.9}, "rev-vdW-DF2 against r²SCAN+rVV10": {"on_each_member's_sign": {"agree": 4, "disagree": 0}, "on_each_pair's_order": {"agree": 6, "disagree": 0}, "mean_difference": 0.208, "mean_absolute_difference_as_percent_of_the_mean_size": 7.9, "mean_absolute_difference_in_changes_between_members_as_percent_of_their_mean_size": 5.4}}}, {"quantity": "the change of the work function, in eV", "methods_and_checks": [{"for": ["F", "Cl", "Br"], "about": "r²SCAN+rVV10, on the lowest structures that a search on learned potentials and DFT's relaxations found. A mean or a change counts from the starting surface. RPBE and rev-vdW-DF2 are single points on the r²SCAN+rVV10 structures and lattice, and of those only rev-vdW-DF2 has dispersion. The cell keeps the untreated lattice, so a modified layer can be strained. Energies have no zero-point, thermal or spin–orbit terms, and none is a barrier. Against measurements, r²SCAN+rVV10 overbound atoms on metals by a mean 12% of their bonds (28% for halogens), where RPBE erred by 5%, and its shifts of levels were off by 38%. Both missed our marks."}, {"for": ["I"], "about": "r²SCAN+rVV10, on the lowest structures that a search on learned potentials and DFT's relaxations found. A mean or a change counts from the starting surface. RPBE and rev-vdW-DF2 are single points on the r²SCAN+rVV10 structures and lattice, and of those only rev-vdW-DF2 has dispersion. The cell keeps the untreated lattice, so a modified layer can be strained. Energies have no zero-point, thermal or spin–orbit terms, and none is a barrier. Against measurements, r²SCAN+rVV10 overbound atoms on metals by a mean 12% of their bonds (28% for halogens), where RPBE erred by 5%, and its shifts of levels were off by 38%. Both missed our marks. A rebuilt layer's shift of levels depends on the structure that its search ended in, which all the methods share. In 76 such layers a second search moved it by a mean 22% (0.24 eV) in r²SCAN+rVV10, and by up to 2 eV, with a change of sign. It moved 78 plain overlayers' shifts by a mean 4%, and seven of those by 0.05 to 0.5 eV."}], "members": [{"member": "F", "r²SCAN+rVV10": 0.69, "RPBE": 0.65, "rev-vdW-DF2": 0.7}, {"member": "Cl", "r²SCAN+rVV10": 0.14, "RPBE": 0.16, "rev-vdW-DF2": 0.13}, {"member": "Br", "r²SCAN+rVV10": 0.0, "RPBE": -0.03, "rev-vdW-DF2": -0.06}, {"member": "I", "r²SCAN+rVV10": 0.48, "RPBE": 0.46, "rev-vdW-DF2": 0.37}], "agreement": {"margin": 0.03, "all methods": {"on_each_member's_sign": {"agree": 3, "disagree": 0, "too_close_to_tell": 1}, "on_each_pair's_order": {"agree": 6, "disagree": 0}}, "RPBE against r²SCAN+rVV10": {"on_each_member's_sign": {"agree": 3, "disagree": 0, "too_close_to_tell": 1}, "on_each_pair's_order": {"agree": 6, "disagree": 0}, "mean_difference": -0.0175, "mean_absolute_difference_as_percent_of_the_mean_size": 8.4, "mean_absolute_difference_in_changes_between_members_as_percent_of_their_mean_size": 7.9}, "rev-vdW-DF2 against r²SCAN+rVV10": {"on_each_member's_sign": {"agree": 3, "disagree": 0, "too_close_to_tell": 1}, "on_each_pair's_order": {"agree": 6, "disagree": 0}, "mean_difference": -0.0425, "mean_absolute_difference_as_percent_of_the_mean_size": 14.5, "mean_absolute_difference_in_changes_between_members_as_percent_of_their_mean_size": 17.0}}}, {"quantity": "the energy to take off WX₄(g), in eV", "methods_and_checks": ["r²SCAN+rVV10. Each value is one local removal from the lowest structure that a search found, with ligands from within 5 Å. What stays behind was only relaxed, so a value is an upper bound, and can jump by several eV between members with the atom that was within reach and how well its hole heals. All the methods share those structures, so their agreement doesn't make such a jump a trend in etching. None has been checked against a measurement. RPBE and rev-vdW-DF2 are single points on the r²SCAN+rVV10 structures and lattice, and of those only rev-vdW-DF2 has dispersion. The cell keeps the untreated lattice, so a modified layer can be strained. Energies have no zero-point, thermal or spin–orbit terms, and none is a barrier."], "members": [{"member": "F", "note": "Bonds cut: 6 W–W and 9 W–F. It had 1 of its 4 ligands, but by the net change it left 1 of those behind, and took 4 from other atoms.", "r²SCAN+rVV10": 7.51, "RPBE": 4.8, "rev-vdW-DF2": 6.55}, {"member": "Cl", "note": "Bonds cut: 6 W–W and 9 W–Cl. It had 1 of its 4 ligands, and took 3 from other atoms.", "r²SCAN+rVV10": 6.69, "RPBE": 3.28, "rev-vdW-DF2": 6.4}, {"member": "Br", "note": "Bonds cut: 6 W–W and 5 W–Br. It had 1 of its 4 ligands, and took 3 from other atoms.", "r²SCAN+rVV10": 4.52, "RPBE": 1.02, "rev-vdW-DF2": 4.45}, {"member": "I", "note": "Bonds cut: 3 W–W and 7 W–I. It had 4 of its 4 ligands, but by the net change it left 2 of those behind, and took 2 from other atoms.", "r²SCAN+rVV10": 0.75, "RPBE": -1.76, "rev-vdW-DF2": 1.16}], "agreement": {"margin": 0.03, "all methods": {"on_each_member's_sign": {"agree": 3, "disagree": 1}, "on_each_pair's_order": {"agree": 6, "disagree": 0}}, "RPBE against r²SCAN+rVV10": {"on_each_member's_sign": {"agree": 3, "disagree": 1}, "on_each_pair's_order": {"agree": 6, "disagree": 0}, "mean_difference": -3.03, "mean_absolute_difference_as_percent_of_the_mean_size": 62.3, "mean_absolute_difference_in_changes_between_members_as_percent_of_their_mean_size": 16.3}, "rev-vdW-DF2 against r²SCAN+rVV10": {"on_each_member's_sign": {"agree": 4, "disagree": 0}, "on_each_pair's_order": {"agree": 6, "disagree": 0}, "mean_difference": -0.227, "mean_absolute_difference_as_percent_of_the_mean_size": 8.9, "mean_absolute_difference_in_changes_between_members_as_percent_of_their_mean_size": 19.3}}}, {"quantity": "the energy to take off WX(g), in eV", "methods_and_checks": ["r²SCAN+rVV10. Each value is one local removal from the lowest structure that a search found, with ligands from within 5 Å. What stays behind was only relaxed, so a value is an upper bound, and can jump by several eV between members with the atom that was within reach and how well its hole heals. All the methods share those structures, so their agreement doesn't make such a jump a trend in etching. None has been checked against a measurement. RPBE and rev-vdW-DF2 are single points on the r²SCAN+rVV10 structures and lattice, and of those only rev-vdW-DF2 has dispersion. The cell keeps the untreated lattice, so a modified layer can be strained. Energies have no zero-point, thermal or spin–orbit terms, and none is a barrier."], "members": [{"member": "Cl", "note": "Bonds cut: 6 W–W and 3 W–Cl. It had 1 of its 1 ligand, but by the net change it left 1 of those behind, and took 1 from other atoms.", "r²SCAN+rVV10": 7.55, "RPBE": 5.87, "rev-vdW-DF2": 7.8}, {"member": "Br", "note": "Bonds cut: 6 W–W and 3 W–Br. It had 1 of its 1 ligand, but by the net change it left 1 of those behind, and took 1 from other atoms.", "r²SCAN+rVV10": 6.9, "RPBE": 5.2, "rev-vdW-DF2": 7.16}], "agreement": {"margin": 0.03, "all methods": {"on_each_member's_sign": {"agree": 2, "disagree": 0}, "on_each_pair's_order": {"agree": 1, "disagree": 0}}, "RPBE against r²SCAN+rVV10": {"on_each_member's_sign": {"agree": 2, "disagree": 0}, "on_each_pair's_order": {"agree": 1, "disagree": 0}, "mean_difference": -1.69, "mean_absolute_difference_as_percent_of_the_mean_size": 23.4, "mean_absolute_difference_in_changes_between_members_as_percent_of_their_mean_size": 3.1}, "rev-vdW-DF2 against r²SCAN+rVV10": {"on_each_member's_sign": {"agree": 2, "disagree": 0}, "on_each_pair's_order": {"agree": 1, "disagree": 0}, "mean_difference": 0.255, "mean_absolute_difference_as_percent_of_the_mean_size": 3.5, "mean_absolute_difference_in_changes_between_members_as_percent_of_their_mean_size": 1.5}}}, {"quantity": "the energy to take off WX₅(g), in eV", "methods_and_checks": ["r²SCAN+rVV10. Each value is one local removal from the lowest structure that a search found, with ligands from within 5 Å. What stays behind was only relaxed, so a value is an upper bound, and can jump by several eV between members with the atom that was within reach and how well its hole heals. All the methods share those structures, so their agreement doesn't make such a jump a trend in etching. None has been checked against a measurement. RPBE and rev-vdW-DF2 are single points on the r²SCAN+rVV10 structures and lattice, and of those only rev-vdW-DF2 has dispersion. The cell keeps the untreated lattice, so a modified layer can be strained. Energies have no zero-point, thermal or spin–orbit terms, and none is a barrier."], "members": [{"member": "Cl", "note": "Bonds cut: 6 W–W and 10 W–Cl. It had 1 of its 5 ligands, and took 4 from other atoms. With the rest in its lowest known form it would be 7.02 eV in r²SCAN+rVV10.", "r²SCAN+rVV10": 8.24, "RPBE": 4.19, "rev-vdW-DF2": 7.57}, {"member": "Br", "note": "Bonds cut: 6 W–W and 9 W–Br. It had 2 of its 5 ligands, but by the net change it left 1 of those behind, and took 4 from other atoms. With the rest in its lowest known form it would be 5.56 eV in r²SCAN+rVV10.", "r²SCAN+rVV10": 5.85, "RPBE": 1.63, "rev-vdW-DF2": 5.33}, {"member": "I", "note": "Bonds cut: 3 W–W and 9 W–I. It had 5 of its 5 ligands, but by the net change it left 3 of those behind, and took 3 from other atoms.", "r²SCAN+rVV10": 2.71, "RPBE": -0.64, "rev-vdW-DF2": 2.74}], "agreement": {"margin": 0.03, "all methods": {"on_each_member's_sign": {"agree": 2, "disagree": 1}, "on_each_pair's_order": {"agree": 3, "disagree": 0}}, "RPBE against r²SCAN+rVV10": {"on_each_member's_sign": {"agree": 2, "disagree": 1}, "on_each_pair's_order": {"agree": 3, "disagree": 0}, "mean_difference": -3.87, "mean_absolute_difference_as_percent_of_the_mean_size": 69.2, "mean_absolute_difference_in_changes_between_members_as_percent_of_their_mean_size": 15.7}, "rev-vdW-DF2 against r²SCAN+rVV10": {"on_each_member's_sign": {"agree": 3, "disagree": 0}, "on_each_pair's_order": {"agree": 3, "disagree": 0}, "mean_difference": -0.387, "mean_absolute_difference_as_percent_of_the_mean_size": 7.3, "mean_absolute_difference_in_changes_between_members_as_percent_of_their_mean_size": 12.7}}}]}